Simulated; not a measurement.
{"material": "Li(110) on TiN(110) (rock salt structure)", "family": "metal films on conducting carbides and nitrides", "design": {"metal": "Li(110)", "substrate": "TiN(110)"}, "interface": "Li(110) on TiN(110) (rock salt structure)", "metal_structure": "bcc", "model": "A clean film on a clean face, at 0 K. It is strained to a common cell with at least six of its atoms to a layer, and never to a smaller one or a multiple of that, even where the two lattices match, so it usually meets the face at many different sites. The work of adhesion is the work to part them, or twice the metal's surface energy if that is less. The contact angle follows from it by the Young–Dupré equation.", "method": "r²SCAN+rVV10 with PAW at 450 eV, in the DFT code. The learned potential PET-MAD searched for the face's reconstruction and the film's placing, and DFT relaxed the lowest that it found, with the ceramic's lower half held and the film's outer layers rigid. There is no dipole correction. Each material's crystal and surface energy, and an insulator's band edges, were calculated once beforehand, and aren't among this design's timed runs.", "check_against_measurements": {"summary": "The work of adhesion was compared with published wetting, mostly read at second hand (Samsonov 1980, Xiao 1996, Nicholas 1998, Frage 2002, and others). Nearly all is of liquid drops, whose works were divided by 0.78, the median ratio of the liquids' measured tensions to the calculated surface energies. Only six pairs on these crystals were scored, too few for a verdict. Changes between Ag, Cu, Co and Ni on TiN were 0.89 J/m² off, against 1.68 for predicting none. The one change of substrate was 2.7 J/m² off, against a single doubtful angle for Co on ZrN, so the least change is supported only for a change of metal. On TiN and TiC, Ag, Cu, Co and Sn came out 0.5 to 1.2 J/m² too high. Pairs that reacted in the laboratory or were disputed were left out, though some are allowed here, such as Co on TiC. The angle was not scored, and the height is unchecked. Those six are all on the rock salt structure. Two that were found later, Cu on Mo₂C and Ag on Ti₂SnC, were missed by 0.1 and 0.2 J/m². The second was calculated to wet fully, so its value is just twice silver's surface energy. The other structures are unchecked, as are films of Sb, Bi and compounds.", "properties": {"work of adhesion": {"bar": "missed, with an error in a change of 1.30 J/m² where at most 0.45 was allowed, on 4 independent changes where 8 were needed", "least_change_taken_as_resolved": "1.5 J/m²"}}}, "caution": "Some of these results are doubtful; see the notes after them.", "work_of_adhesion_J_per_m2": 1.1, "work_to_part_J_per_m2": 2.55, "work_to_part_before_sides_relax_J_per_m2": 2.94, "work_to_part_by_PET_MAD_J_per_m2": 2.43, "given_back_as_sides_relax_J_per_m2": {"film": 0.33, "ceramic": 0.06}, "contact_angle_degrees": 0, "metal_surface_energy_J_per_m2": 0.55, "ceramic_surface_energy_mean_of_both_faces_J_per_m2": 3.23, "first_layer_above_highest_ceramic_atom_angstrom": 1.85, "first_layer_to_nearest_ceramic_atom": {"Li–Ti": {"least_angstrom": 2.8, "mean_angstrom": 2.85, "film_atoms": 9, "film_atoms_near_the_least": 9, "near_means_within_angstrom": 0.35}, "Li–N": {"least_angstrom": 2.01, "mean_angstrom": 2.51, "film_atoms": 9, "film_atoms_near_the_least": 6, "near_means_within_angstrom": 0.35}}, "in_the_top_angstrom_of_a_cell_of_the_bare_face": "1 N and 1 Ti", "area_angstrom2": 75.7, "film_principal_strains": [-0.007, -0.007], "angle_as_laid_between_film_shortest_in_plane_bond_and_face_shortest_repeat_degrees": 38.9, "k_mesh": [3, 3, 1], "structure_relaxed_by_PET_MAD": {"cell_angstrom": [[2.988, 8.45, 0.0], [-8.963, 0.0, 0.0], [0.0, 0.0, 27.865]], "elements": ["Ti", "Ti", "Ti", "Ti", "Ti", "Ti", "N", "N", "N", "N", "N", "N", "Ti", "Ti", "Ti", "Ti", "Ti", "Ti", "N", "N", "N", "N", "N", "N", "Ti", "Ti", "Ti", "Ti", "Ti", "Ti", "N", "N", "N", "N", "N", "N", "Ti", "Ti", "Ti", "Ti", "Ti", "Ti", "N", "N", "N", "N", "N", "N", "Ti", "Ti", "Ti", "Ti", "Ti", "Ti", "N", "N", "N", "N", "N", "N", "Ti", "Ti", "Ti", "Ti", "Ti", "Ti", "N", "N", "N", "N", "N", "N", "Li", "Li", "Li", "Li", "Li", "Li", "Li", "Li", "Li", "Li", "Li", "Li", "Li", "Li", "Li", "Li", "Li", "Li", "Li", "Li", "Li", "Li", "Li", "Li", "Li", "Li", "Li", "Li", "Li", "Li", "Li", "Li", "Li", "Li", "Li", "Li"], "positions_angstrom": [[-4.482, 2.112, 5.639], [-4.482, 6.337, 5.639], [-1.494, 2.112, 5.639], [-1.494, 6.337, 5.639], [-7.469, 2.112, 5.639], [1.494, 6.337, 5.639], [-4.482, 0.001, 5.5], [-4.482, 4.226, 5.5], [-1.494, 0.001, 5.5], [-1.494, 4.226, 5.5], [-7.469, 0.001, 5.5], [1.494, 4.226, 5.5], [-2.988, 8.45, 6.86], [-5.976, 4.225, 6.86], [-0.001, 8.45, 6.86], [-2.988, 4.225, 6.86], [2.987, 8.45, 6.86], [-0.001, 4.225, 6.86], [-5.975, 2.112, 6.949], [-5.975, 6.338, 6.949], [-2.988, 2.112, 6.949], [-2.988, 6.338, 6.949], [-0.0, 2.112, 6.949], [-0.0, 6.338, 6.949], [-4.482, 2.113, 8.447], [-4.482, 6.338, 8.447], [-1.494, 2.113, 8.447], [-1.494, 6.338, 8.447], [-7.469, 2.113, 8.447], [1.494, 6.338, 8.447], [-4.482, 0.0, 8.447], [-4.482, 4.225, 8.447], [-1.494, 0.0, 8.447], [-1.494, 4.225, 8.447], [-7.469, 0.0, 8.447], [1.494, 4.225, 8.447], [-5.978, 0.001, 9.96], [-5.977, 4.228, 9.965], [-2.99, 0.002, 9.961], [-2.989, 4.226, 9.965], [-0.0, 0.001, 9.963], [-0.001, 4.227, 9.963], [-5.975, 2.114, 9.953], [-5.975, 6.34, 9.954], [-2.987, 2.114, 9.952], [-2.988, 6.339, 9.953], [0.001, 2.114, 9.952], [-0.0, 6.34, 9.953], [-4.486, 2.114, 11.51], [-4.488, 6.343, 11.516], [-1.499, 2.113, 11.513], [-1.498, 6.342, 11.512], [-7.472, 2.112, 11.512], [1.49, 6.343, 11.514], [-1.495, 8.451, 11.446], [-4.483, 4.226, 11.447], [1.494, 8.451, 11.448], [-1.495, 4.226, 11.446], [-4.485, 8.45, 11.45], [-7.47, 4.225, 11.446], [-2.99, 8.452, 12.815], [-5.979, 4.227, 12.816], [0.002, 8.454, 12.818], [-2.994, 4.226, 12.819], [-5.984, 8.454, 12.83], [-0.005, 4.227, 12.81], [-5.974, 2.102, 12.945], [-5.978, 6.348, 12.949], [-2.985, 2.103, 12.944], [-2.99, 6.349, 12.948], [0.002, 2.104, 12.946], [-0.002, 6.346, 12.945], [-5.906, 12.702, 15.695], [-7.448, 10.519, 14.342], [-4.488, 14.848, 14.347], [-7.472, 14.868, 14.334], [-8.895, 12.737, 15.752], [-10.449, 10.503, 14.334], [-11.838, 12.638, 15.734], [-13.434, 10.496, 14.342], [-13.455, 6.4, 14.342], [-4.197, 14.024, 17.623], [-4.67, 10.756, 17.462], [-5.984, 8.277, 16.443], [-7.022, 14.664, 17.479], [-7.513, 11.277, 17.613], [-8.815, 8.647, 16.256], [-10.092, 14.396, 17.612], [-10.566, 10.94, 17.602], [-11.885, 8.46, 16.336], [-5.863, 12.67, 19.908], [-6.859, 9.854, 19.908], [-4.867, 15.487, 19.908], [-8.187, 14.548, 19.908], [-9.183, 11.732, 19.908], [-10.178, 8.915, 19.908], [-11.506, 13.609, 19.908], [-12.502, 10.793, 19.908], [-13.498, 7.976, 19.908], [-4.203, 13.14, 22.365], [-5.199, 10.323, 22.365], [-6.195, 7.506, 22.365], [-6.527, 15.018, 22.365], [-7.523, 12.201, 22.365], [-8.519, 9.384, 22.365], [-9.846, 14.079, 22.365], [-10.842, 11.262, 22.365], [-11.838, 8.445, 22.365]]}, "structure_relaxed_by_DFT": {"cell_angstrom": [[2.988, 8.45, 0.0], [-8.963, 0.0, 0.0], [0.0, 0.0, 27.865]], "elements": ["Ti", "Ti", "Ti", "Ti", "Ti", "Ti", "N", "N", "N", "N", "N", "N", "Ti", "Ti", "Ti", "Ti", "Ti", "Ti", "N", "N", "N", "N", "N", "N", "Ti", "Ti", "Ti", "Ti", "Ti", "Ti", "N", "N", "N", "N", "N", "N", "Ti", "Ti", "Ti", "Ti", "Ti", "Ti", "N", "N", "N", "N", "N", "N", "Ti", "Ti", "Ti", "Ti", "Ti", "Ti", "N", "N", "N", "N", "N", "N", "Ti", "Ti", "Ti", "Ti", "Ti", "Ti", "N", "N", "N", "N", "N", "N", "Li", "Li", "Li", "Li", "Li", "Li", "Li", "Li", "Li", "Li", "Li", "Li", "Li", "Li", "Li", "Li", "Li", "Li", "Li", "Li", "Li", "Li", "Li", "Li", "Li", "Li", "Li", "Li", "Li", "Li", "Li", "Li", "Li", "Li", "Li", "Li"], "positions_angstrom": [[-4.482, 2.112, 5.639], [-4.482, 6.337, 5.639], [-1.494, 2.112, 5.639], [-1.494, 6.337, 5.639], [-7.469, 2.112, 5.639], [1.494, 6.337, 5.639], [-4.482, 0.001, 5.5], [-4.482, 4.226, 5.5], [-1.494, 0.001, 5.5], [-1.494, 4.226, 5.5], [-7.469, 0.001, 5.5], [1.494, 4.226, 5.5], [-2.988, 8.45, 6.86], [-5.976, 4.225, 6.86], [-0.001, 8.45, 6.86], [-2.988, 4.225, 6.86], [2.987, 8.45, 6.86], [-0.001, 4.225, 6.86], [-5.975, 2.112, 6.949], [-5.975, 6.338, 6.949], [-2.988, 2.112, 6.949], [-2.988, 6.338, 6.949], [-0.0, 2.112, 6.949], [-0.0, 6.338, 6.949], [-4.482, 2.113, 8.447], [-4.482, 6.338, 8.447], [-1.494, 2.113, 8.447], [-1.494, 6.338, 8.447], [-7.469, 2.113, 8.447], [1.494, 6.338, 8.447], [-4.482, 0.0, 8.447], [-4.482, 4.225, 8.447], [-1.494, 0.0, 8.447], [-1.494, 4.225, 8.447], [-7.469, 0.0, 8.447], [1.494, 4.225, 8.447], [-5.974, -0.001, 9.984], [-5.976, 4.225, 9.981], [-2.987, -0.0, 9.984], [-2.987, 4.225, 9.981], [0.0, -0.001, 9.984], [0.0, 4.224, 9.98], [-5.974, 2.112, 9.949], [-5.975, 6.338, 9.949], [-2.987, 2.112, 9.949], [-2.987, 6.337, 9.949], [0.001, 2.111, 9.949], [0.0, 6.337, 9.948], [-4.481, 2.109, 11.496], [-4.481, 6.339, 11.496], [-1.494, 2.109, 11.496], [-1.494, 6.34, 11.495], [-7.468, 2.109, 11.497], [1.494, 6.339, 11.496], [-1.492, 8.449, 11.462], [-4.481, 4.224, 11.454], [1.495, 8.449, 11.463], [-1.494, 4.224, 11.452], [-4.481, 8.449, 11.463], [-7.468, 4.224, 11.452], [-2.985, 8.45, 12.828], [-5.975, 4.225, 12.815], [0.002, 8.449, 12.829], [-2.987, 4.224, 12.814], [-5.976, 8.45, 12.828], [0.0, 4.225, 12.811], [-5.972, 2.111, 12.934], [-5.975, 6.337, 12.933], [-2.982, 2.11, 12.933], [-2.987, 6.336, 12.933], [0.003, 2.111, 12.932], [0.002, 6.336, 12.932], [-5.926, 12.676, 15.737], [-7.452, 10.551, 14.305], [-4.484, 14.802, 14.311], [-7.463, 14.816, 14.298], [-8.93, 12.724, 15.752], [-10.442, 10.546, 14.294], [-11.863, 12.605, 15.754], [-13.444, 10.528, 14.299], [-13.448, 6.352, 14.299], [-4.2, 14.092, 17.606], [-4.7, 10.704, 17.472], [-5.994, 8.282, 16.296], [-7.062, 14.684, 17.461], [-7.573, 11.233, 17.594], [-8.85, 8.635, 16.246], [-10.121, 14.448, 17.586], [-10.602, 10.897, 17.592], [-11.9, 8.457, 16.186], [-5.86, 12.67, 19.91], [-6.856, 9.853, 19.91], [-4.864, 15.486, 19.91], [-8.184, 14.547, 19.91], [-9.18, 11.731, 19.91], [-10.175, 8.914, 19.91], [-11.503, 13.608, 19.91], [-12.499, 10.792, 19.91], [-13.495, 7.975, 19.91], [-4.2, 13.139, 22.366], [-5.196, 10.322, 22.366], [-6.192, 7.506, 22.366], [-6.524, 15.017, 22.366], [-7.52, 12.2, 22.366], [-8.516, 9.383, 22.366], [-9.843, 14.078, 22.366], [-10.839, 11.261, 22.366], [-11.835, 8.444, 22.366]]}, "work_of_adhesion_is_capped": "The calculated work to part is larger than the metal's own work of cohesion, so the work of adhesion is the latter. The work to part is the interface's, and a margin of under about 0.1 J/m² doesn't settle which would break first.", "notes_on_the_results": {"warnings": ["The first layer's atoms have moved sideways against one another by 1.1 Å in rms, so that layer has turned or rearranged under the rest of the film, and the results are for that structure. In PET-MAD this placing takes 2.43 J/m² to part, against a median of 2.43 for all 16."]}, "run_times": ["search of a film's placings with PET-MAD (108 atoms): 103 s on 16 vCPUs (AMD EPYC).", "r²SCAN+rVV10 relaxation of a slab, 5 runs (36 to 108 atoms): 17 to 437 s each on 16 vCPUs (AMD EPYC, Intel Xeon)."]}